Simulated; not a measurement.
{"series": "Exchange of NEtMe in M(NEtMe)3 with HF, in the gas", "what_changes": "the central atom, M", "about": "These values are gathered from the members' own records, and the series may have further members that aren't given here. A pair of members is compared in the methods that have both. The methods disagree on it if two put it in opposite orders, each by more than any stated margin, and it's otherwise too close to tell if one is within that margin. Signs are counted likewise. A percentage is null where the mean size is within the margin. Agreement between methods doesn't show that they're right.", "quantities": [{"quantity": "the reaction's enthalpy at 298 K, in kJ/mol", "methods_and_checks": ["Single points, in Gaussian bases, on PBE0-D3(BJ) structures, with shared vibrational and spin–orbit terms. CCSD(T) is in a triple-zeta basis, with MP2's correction to quadruple zeta. A member may never have been made. The check that follows covers only the members that are marked as within it. On 30 measured exchange enthalpies (nearly all the mean, per ligand, of replacing all of a centre's halides, methyls or hydrides with HF or water), ωB97M-V is off by a mean of 5 kJ/mol (11%), and passes the marks that were set beforehand."], "members": [{"member": "B(NEtMe)3", "ωB97M-V": -64.1, "PBE0-D3(BJ)": -61.4, "r²SCAN-D4": -69.2, "ωB97M(2)": -62.3, "CCSD(T)": -60.5}, {"member": "Al(NEtMe)3", "ωB97M-V": -107.3, "PBE0-D3(BJ)": -103.7, "r²SCAN-D4": -111.6, "ωB97M(2)": -107.6, "CCSD(T)": -107.1}, {"member": "Ga(NEtMe)3", "ωB97M-V": -66.5, "PBE0-D3(BJ)": -65.0, "r²SCAN-D4": -72.1, "ωB97M(2)": -66.5, "CCSD(T)": -59.9}, {"member": "In(NEtMe)3", "ωB97M-V": -70.0, "PBE0-D3(BJ)": -68.8, "r²SCAN-D4": -78.4, "ωB97M(2)": -69.5, "CCSD(T)": -61.8}], "agreement": {"margin": 4.0, "all methods": {"on_each_member's_sign": {"agree": 4, "disagree": 0}, "on_each_pair's_order": {"agree": 3, "disagree": 0, "too_close_to_tell": 3}}, "PBE0-D3(BJ) against ωB97M-V": {"on_each_member's_sign": {"agree": 4, "disagree": 0}, "on_each_pair's_order": {"agree": 4, "disagree": 0, "too_close_to_tell": 2}, "mean_difference": 2.25, "mean_absolute_difference_as_percent_of_the_mean_size": 2.9, "mean_absolute_difference_in_changes_between_members_as_percent_of_their_mean_size": 6.3}, "r²SCAN-D4 against ωB97M-V": {"on_each_member's_sign": {"agree": 4, "disagree": 0}, "on_each_pair's_order": {"agree": 4, "disagree": 0, "too_close_to_tell": 2}, "mean_difference": -5.85, "mean_absolute_difference_as_percent_of_the_mean_size": 7.6, "mean_absolute_difference_in_changes_between_members_as_percent_of_their_mean_size": 9.6}, "ωB97M(2) against ωB97M-V": {"on_each_member's_sign": {"agree": 4, "disagree": 0}, "on_each_pair's_order": {"agree": 4, "disagree": 0, "too_close_to_tell": 2}, "mean_difference": 0.5, "mean_absolute_difference_as_percent_of_the_mean_size": 0.8, "mean_absolute_difference_in_changes_between_members_as_percent_of_their_mean_size": 5.1}, "CCSD(T) against ωB97M-V": {"on_each_member's_sign": {"agree": 4, "disagree": 0}, "on_each_pair's_order": {"agree": 3, "disagree": 0, "too_close_to_tell": 3}, "mean_difference": 4.65, "mean_absolute_difference_as_percent_of_the_mean_size": 6.0, "mean_absolute_difference_in_changes_between_members_as_percent_of_their_mean_size": 20.3}}}, {"quantity": "the saddle point's enthalpy over the separate reactants at 298 K, in kJ/mol", "methods_and_checks": ["Single points, in Gaussian bases, on PBE0-D3(BJ) structures, with shared vibrational and spin–orbit terms. CCSD(T) is in a triple-zeta basis, with MP2's correction to quadruple zeta. A member may never have been made. The check that follows covers only the members that are marked as within it. A check on 9 measured activation energies (of β-hydride elimination from alkyls of B, Al and Ga, and of the decay of SiH4, Si2H6 and GeH4) missed its marks, as only 5 gave a saddle in PBE0. With ωB97M-V added for such saddles, 9 of the same cases give one, and ωB97M-V is off by a mean of 10 kJ/mol (6.3%), and most on Si2H6, whose saddle lies under its products. Its changes between like molecules are 83% off, and too few are clear for a verdict. Any complex of the two reactants isn't calculated here. Where a Lewis acid meets a base such as NH3 or H2O, the barrier from their complex can be higher by 100 kJ/mol or more."], "members": [{"member": "B(NEtMe)3", "ωB97M-V": 40.1, "PBE0-D3(BJ)": 44.9, "r²SCAN-D4": 33.6, "ωB97M(2)": 43.3, "CCSD(T)": 48.9}, {"member": "Ga(NEtMe)3", "note": "The saddle lies below the separate reactants, which first bind to each other.", "ωB97M-V": -47.3, "PBE0-D3(BJ)": -51.2, "r²SCAN-D4": -57.4, "ωB97M(2)": -45.1, "CCSD(T)": -42.3}], "agreement": {"margin": 4.0, "all methods": {"on_each_member's_sign": {"agree": 2, "disagree": 0}, "on_each_pair's_order": {"agree": 1, "disagree": 0}}, "PBE0-D3(BJ) against ωB97M-V": {"on_each_member's_sign": {"agree": 2, "disagree": 0}, "on_each_pair's_order": {"agree": 1, "disagree": 0}, "mean_difference": 0.45, "mean_absolute_difference_as_percent_of_the_mean_size": 10.0, "mean_absolute_difference_in_changes_between_members_as_percent_of_their_mean_size": 10.0}, "r²SCAN-D4 against ωB97M-V": {"on_each_member's_sign": {"agree": 2, "disagree": 0}, "on_each_pair's_order": {"agree": 1, "disagree": 0}, "mean_difference": -8.3, "mean_absolute_difference_as_percent_of_the_mean_size": 19.0, "mean_absolute_difference_in_changes_between_members_as_percent_of_their_mean_size": 4.1}, "ωB97M(2) against ωB97M-V": {"on_each_member's_sign": {"agree": 2, "disagree": 0}, "on_each_pair's_order": {"agree": 1, "disagree": 0}, "mean_difference": 2.7, "mean_absolute_difference_as_percent_of_the_mean_size": 6.2, "mean_absolute_difference_in_changes_between_members_as_percent_of_their_mean_size": 1.1}, "CCSD(T) against ωB97M-V": {"on_each_member's_sign": {"agree": 2, "disagree": 0}, "on_each_pair's_order": {"agree": 1, "disagree": 0}, "mean_difference": 6.9, "mean_absolute_difference_as_percent_of_the_mean_size": 15.8, "mean_absolute_difference_in_changes_between_members_as_percent_of_their_mean_size": 4.3}}}]}